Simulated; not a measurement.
{"material": "amorphous Ta₅₀La₃₅Hf₁₅ oxide", "family": "amorphous high-κ oxides", "design": {"base": "Ta", "second": "Hf", "second_percent": 15, "third": "La", "third_percent": 35, "fourth": null, "fourth_percent": 0, "nitrogen": 0}, "nominal_atomic_percent": {"Hf": 4.88, "La": 11.38, "O": 67.48, "Ta": 16.26}, "method": "One cell of this glass, which learned potentials quenched from the melt and DFT then relaxed. One cell's values scatter about the glass's. Springs kept the hot anions from pairing. So fast a quench leaves more disorder than a real glass has, and the composition may really crystallise or unmix. VASP then calculated the cells in r²SCAN+rVV10 at one k-point, without spin. A cell counts as relaxed if no force is over 0.15 eV/Å. A learned potential proposes how the ions follow a strain or a field, and directions in which it slides are pinned. That can leave one cell's modulus a fifth too high. The moduli are Voigt's averages, an upper bound. Neighbours are counted within 1.32 times the cation's usual distance to its three nearest anions, and their means are over the cations. The mean bond length averages each kind of bond's median. The formation energy is from the elements' crystals and molecules, whose runs had their own cutoff and k-meshes, with no correction. The electrons' responses are plain r²SCAN's. The spectrum is of independent electrons on a finer mesh, with the empty bands raised by HSE06's shift. Tauc's line is fitted where α is 30,000 to 200,000 per cm, and no gap is given where it ends well below the cells' lowest transitions. The index is at 633 nm, from ε∞ in a finite field, with that spectrum's dispersion.", "check_against_measurements": {"summary": "Against measurements on dense films and bulk glasses of oxides and oxynitrides, this method's mean error, and its root-mean-square error in a change, were: density 1% low and 5% (45 cases); Young's modulus 18% low and 21% (29 cases); index 1% high and 3% (34 cases); dielectric constant κ 3% low and 37% (76 cases); Tauc gap 13% low and 23% (31 cases, and 1 with no value). Over amorphous materials of all sorts, they were 1% high and 2% for 50 bond lengths, and 1% high and 13% for 53 coordination numbers. No formation energy or thermal conductivity was compared.", "properties": {"density": {"bar": "met", "least_change_taken_as_resolved": "12%"}, "Young's modulus": {"bar": "missed, with an error in a change of 21% (23% among films), against a bar of 11% and 64% for predicting no change", "least_change_taken_as_resolved": "26%"}, "refractive index": {"bar": "missed, with an error in a change of 4.1% among films, against a bar of 3.5% and 19% for predicting no change", "least_change_taken_as_resolved": "7%"}, "dielectric constant κ": {"bar": "missed, with an error in a change of 37% (45% among films), against a bar of 15% and 90% for predicting no change", "least_change_taken_as_resolved": "57%"}, "Tauc gap": {"bar": "missed, with an error in a change of 23%, against a bar of 9% and 39% for predicting no change", "least_change_taken_as_resolved": "26%"}, "mean bond length": {"bar": "missed, with an error in a change of 2.7% among films, against a bar of 2% and 22% for predicting no change", "least_change_taken_as_resolved": "4%"}, "mean coordination number": {"bar": "missed, with an error in a change of 13% (15% among films), against a bar of 10% and 69% for predicting no change", "least_change_taken_as_resolved": "17%"}}}, "known_limit": "In the comparison with measurements, five of nine films with much La or Zr had a calculated κ of 1.6 to 1.8 times the measured one, though two of LaLuO₃ had a third too little. So a rise in κ that comes from adding either may not be real.", "atoms_in_the_cell": {"Hf": 5, "La": 12, "O": 68, "Ta": 16}, "density_g_per_cm3": 7.834, "youngs_modulus_gpa": 109.901, "mean_coordination": 6.606, "mean_bond_length_angstrom": 2.247, "formation_energy_ev_per_atom": -3.453, "static_dielectric_constant": 23.288, "refractive_index": 2.109, "tauc_gap_ev": 5.045, "bulk_modulus_gpa": 101.103, "shear_modulus_gpa": 41.666, "electronic_dielectric_constant": 4.296, "hse06_gap_between_levels_at_gamma_ev": 4.763, "failures": [], "structure_from_the_learned_potential": {"cubic_cell_side_angstrom": 11.233, "positions_angstrom": {"Hf": [[0.043, 4.123, 6.035], [7.43, 4.394, 7.269], [9.317, 1.979, 8.024], [5.829, 4.038, 10.762], [1.196, 6.048, 8.274]], "La": [[2.856, 9.064, 10.34], [6.45, 8.656, 4.85], [3.035, 2.885, 8.401], [8.183, 0.972, 4.721], [6.14, 7.326, 9.245], [0.847, 0.685, 5.808], [2.611, 8.58, 3.961], [8.775, 9.319, 0.153], [9.553, 5.541, 10.419], [6.579, 4.012, 3.238], [3.56, 1.903, 0.908], [11.226, 9.402, 8.226]], "O": [[4.08, 9.959, 5.296], [5.789, 4.728, 5.822], [7.784, 3.736, 0.017], [8.255, 2.124, 2.474], [9.075, 0.111, 6.863], [6.775, 9.885, 9.629], [3.496, 6.089, 1.942], [1.63, 10.667, 3.611], [0.842, 5.999, 1.494], [8.075, 7.333, 10.354], [10.55, 9.626, 2.193], [10.373, 2.348, 6.256], [5.113, 8.506, 0.36], [6.119, 4.786, 8.833], [1.682, 7.911, 8.659], [7.765, 2.564, 6.612], [1.862, 1.996, 10.125], [4.667, 0.359, 8.53], [3.17, 6.786, 10.687], [9.281, 4.922, 6.203], [0.86, 10.404, 10.164], [2.192, 3.779, 1.702], [4.801, 8.606, 2.835], [1.678, 2.944, 5.496], [3.178, 4.855, 4.372], [0.958, 3.976, 7.832], [4.791, 11.047, 0.033], [0.012, 0.914, 8.383], [5.822, 5.986, 0.135], [5.915, 2.161, 4.451], [0.382, 7.859, 3.571], [0.664, 1.982, 3.194], [9.879, 2.073, 10.121], [10.102, 3.874, 1.155], [10.406, 6.683, 8.486], [8.457, 9.706, 4.419], [3.193, 5.321, 7.455], [4.314, 0.062, 2.586], [7.609, 6.511, 7.232], [3.831, 1.096, 6.157], [5.191, 2.234, 10.064], [2.019, 8.623, 1.469], [7.426, 0.978, 0.059], [5.338, 3.413, 1.405], [10.295, 0.795, 0.897], [4.309, 7.287, 5.449], [6.215, 10.927, 4.38], [6.415, 9.84, 6.948], [8.961, 8.659, 7.381], [8.786, 4.653, 3.517], [0.332, 6.179, 6.394], [9.683, 6.729, 1.818], [0.346, 4.591, 3.939], [7.14, 9.99, 1.816], [6.217, 6.408, 2.979], [0.949, 5.283, 10.195], [1.573, 0.517, 0.982], [9.462, 7.512, 5.005], [10.849, 8.108, 11.064], [10.38, 0.083, 4.095], [0.109, 9.53, 5.765], [3.547, 4.115, 10.58], [2.233, 10.506, 7.456], [9.359, 10.294, 9.426], [7.515, 0.951, 8.647], [4.308, 8.842, 8.355], [3.405, 2.143, 3.508], [8.869, 3.929, 8.606]], "Ta": [[0.388, 0.267, 2.434], [2.011, 3.396, 3.583], [9.483, 6.759, 6.713], [4.657, 0.8, 4.464], [4.056, 10.322, 7.22], [8.028, 10.211, 7.961], [10.251, 5.088, 2.566], [0.309, 7.861, 1.544], [5.079, 6.915, 1.615], [5.361, 10.037, 1.601], [4.113, 5.519, 5.824], [6.109, 0.52, 9.85], [8.766, 2.181, 0.688], [10.266, 9.22, 4.258], [0.315, 0.949, 10.329], [2.359, 5.344, 0.267]]}}, "structure_relaxed_by_dft": {"cubic_cell_side_angstrom": 11.151, "positions_angstrom": {"Hf": [[11.093, 4.129, 5.937], [7.329, 4.378, 7.214], [9.267, 2.012, 7.957], [5.781, 4.053, 10.702], [1.179, 6.0, 8.192]], "La": [[2.952, 9.039, 10.327], [6.424, 8.465, 4.814], [2.652, 2.684, 8.042], [8.084, 0.907, 4.703], [6.088, 7.262, 9.212], [0.725, 0.643, 5.753], [2.559, 8.425, 3.973], [8.704, 9.257, 0.083], [9.514, 5.462, 10.319], [6.509, 3.935, 3.311], [3.578, 1.91, 0.89], [0.03, 9.245, 8.22]], "O": [[4.128, 9.926, 5.206], [5.706, 4.628, 5.757], [7.744, 3.666, 11.131], [8.191, 2.117, 2.495], [9.13, 0.153, 6.805], [6.775, 9.778, 9.474], [3.446, 6.057, 1.992], [1.585, 10.508, 3.641], [0.825, 5.966, 1.474], [8.088, 7.257, 10.189], [10.473, 9.559, 2.136], [10.218, 2.351, 6.098], [5.09, 8.517, 0.508], [6.059, 4.801, 8.786], [1.765, 7.81, 8.638], [7.679, 2.551, 6.566], [1.866, 2.087, 10.109], [4.526, 0.264, 8.619], [3.303, 6.768, 10.676], [9.142, 4.909, 6.158], [0.996, 10.387, 10.005], [2.165, 3.757, 1.727], [4.742, 8.501, 2.928], [1.661, 2.953, 5.569], [3.079, 4.901, 4.365], [0.692, 3.969, 7.802], [4.962, 11.007, 0.208], [0.195, 1.09, 8.258], [5.903, 5.976, 0.204], [5.894, 1.956, 4.509], [0.318, 7.744, 3.51], [0.712, 1.921, 3.248], [9.838, 2.082, 10.032], [10.042, 3.85, 1.175], [10.335, 6.685, 8.39], [8.346, 9.66, 4.479], [3.074, 5.15, 7.425], [4.027, 0.075, 2.551], [7.448, 6.512, 7.076], [3.707, 1.064, 6.144], [5.256, 2.212, 10.044], [2.028, 8.57, 1.472], [7.491, 0.845, 0.081], [5.355, 3.388, 1.458], [10.273, 0.821, 0.896], [4.241, 7.244, 5.546], [6.058, 10.7, 3.766], [6.382, 10.057, 6.741], [8.842, 8.61, 7.305], [8.692, 4.712, 3.48], [0.297, 6.184, 6.285], [9.584, 6.741, 1.681], [0.327, 4.558, 3.893], [7.241, 9.647, 1.805], [6.143, 6.348, 3.064], [1.017, 5.287, 10.115], [1.591, 0.496, 0.959], [9.284, 7.431, 4.88], [10.868, 8.124, 10.871], [10.267, 0.056, 4.023], [0.042, 9.379, 5.721], [3.614, 4.107, 10.634], [2.19, 10.302, 7.306], [9.381, 10.342, 9.308], [7.474, 0.977, 8.587], [4.355, 8.736, 8.227], [3.442, 2.204, 3.576], [8.786, 3.94, 8.54]], "Ta": [[0.417, 0.23, 2.407], [1.984, 3.393, 3.591], [9.369, 6.757, 6.632], [4.52, 0.715, 4.382], [4.038, 10.25, 7.156], [7.98, 10.21, 7.866], [10.163, 5.131, 2.522], [0.306, 7.835, 1.463], [5.047, 6.881, 1.644], [5.445, 10.017, 1.867], [4.046, 5.455, 5.835], [6.075, 0.51, 9.838], [8.721, 2.159, 0.701], [10.146, 9.135, 4.2], [0.362, 0.979, 10.261], [2.404, 5.326, 0.304]]}}, "run_times": ["melt and quench on the learned potential PET-MAD-S 1.6 (with VASP's single points, to correct its pressure), 6 runs (101 to 102 atoms): 10,010 to 10,894 s each on 4 vCPUs (AMD EPYC).", "r²SCAN+rVV10 relaxation in VASP, 6 runs (101 to 102 atoms): 692 to 9,646 s each on 16 vCPUs (AMD EPYC, Intel Xeon).", "r²SCAN response to a field in VASP, 4 runs (101 to 102 atoms): 1,880 to 5,270 s each on 16 vCPUs (AMD EPYC, Intel Xeon).", "r²SCAN+rVV10 force constants in VASP, 4 runs (101 to 102 atoms): 794 to 1,338 s each on 16 vCPUs (AMD EPYC, Intel Xeon).", "r²SCAN+rVV10 elastic constants in VASP, 6 runs (101 to 102 atoms): 1,462 to 4,185 s each on 16 vCPUs (AMD EPYC, Intel Xeon).", "HSE06 levels in VASP, 4 runs (101 to 102 atoms): 351 to 576 s each on 16 vCPUs (AMD EPYC, Intel Xeon).", "r²SCAN optical spectrum in VASP, 4 runs (101 to 102 atoms): 759 to 1,598 s each on 16 vCPUs (AMD EPYC, Intel Xeon).", "r²SCAN response to a field in VASP (again, by damped steps, as the Born charges had missed their sum rule) (101 atoms): 4,206 s on 16 vCPUs (AMD EPYC)."]}